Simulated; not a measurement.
{"formula": "LaRhZnIn3", "space_group": "Pmma", "property": "electric field gradients and quadrupole couplings", "method": {"name": "r²SCAN", "program": "dft", "known_error": "In our tests on 74 crystals, 83 quadrupole couplings of various elements lay typically 10% from the measured ones, and within 25% four times in five, though small ones can be far off."}, "notes": ["The gradients are for atoms at rest. Vzz is the tensor's principal value of largest size. A coupling is the size of eQVzz/h, for the isotope's tabulated quadrupole moment Q (Stone, IAEA, INDC(NDS)-0833, 2021). A site's number counts its element's sites in the structure's order.", "Spin–orbit coupling is left out, which can move the gradients at and beside In. In our tests it moved some heavy elements' by next to nothing, and Bi's in Bi₂Se₃ by over half."], "caution": "Some of these results are doubtful; see the notes after them.", "values": {"sites": {"La": {"Vzz_1e21_V_per_m2": 5.92, "asymmetry": 0.95, "isotope": "139La", "quadrupole_coupling_size_MHz": 29.5, "highest_NQR_line_MHz": 5.71}, "Rh": {"Vzz_1e21_V_per_m2": -1.35, "asymmetry": 0.99}, "Zn": {"Vzz_1e21_V_per_m2": -10.2, "asymmetry": 0.01, "isotope": "67Zn", "quadrupole_coupling_size_MHz": 30.2, "highest_NQR_line_MHz": 9.06}, "In1": {"Vzz_1e21_V_per_m2": 11.5, "asymmetry": 0.31, "Vzz_axis": "along a", "isotope": "115In", "quadrupole_coupling_size_MHz": 215, "highest_NQR_line_MHz": 35.5}, "In2": {"Vzz_1e21_V_per_m2": 9.18, "asymmetry": 0.91, "Vzz_axis": "at 83° to its shortest bond (to Rh)", "isotope": "115In", "quadrupole_coupling_size_MHz": 171, "highest_NQR_line_MHz": 26.6}}}, "structure": {"cell": {"a": 8.143, "b": 4.358, "c": 7.446}, "sites": [["La", "2e", 0.25, 0, 0.3858], ["Rh", "2e", 0.25, 0, 0.8081], ["Zn", "2a", 0, 0, 0], ["In", "2f", 0.25, 0.5, 0.0527], ["In", "4j", 0.0594, 0.5, 0.6959]], "relaxed_in": "r²SCAN", "starting_structure": "a guess, made by putting other elements into another crystal's structure, and relaxing or resizing it with learned potentials"}, "ground_state": {"method": "r²SCAN", "program": "dft", "energy_above_hull_meV_per_atom": 0, "magnetic_order": "none"}, "notes_on_the_results": {"notes": ["By Löwdin's projections, In1's p orbital along the axis of Vzz holds 0.70 electrons, and the two across it 0.83 each on average; In2's p orbital along the axis of Vzz holds 0.70 electrons, and the two across it 0.79 each on average. These counts move charge from anions to cations, so they compare only between sites with like neighbours, and to about 0.03 electron. In our tests an imbalance of under 0.2 electron followed the gradient poorly.", "At La, Rh and Zn, a coarser mesh of k-points may change the gradient by up to a quarter, or by 0.04 × 10²¹ V/m² where it is small.", "Where the asymmetry is near 1, Vzz's sign and axis say little."]}, "run_times": {"this_property": ["r²SCAN single point with electric field gradients, 2 runs (12 atoms): 14 s (350 k-points) and 23 s (756 k-points) on 16 vCPUs (AMD EPYC).", "r²SCAN single point (12 atoms, 350 k-points): 18 s on 16 vCPUs (AMD EPYC).", "Together these used 15 vCPU-minutes."]}}